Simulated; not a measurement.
{"formula": "Zr2MnIn", "space_group": "Pmma", "property": "relaxed structure and formation energy", "method": {"name": "r²SCAN", "program": "dft", "known_error": "On magnetic metals in our tests, it missed measured formation enthalpies by 0.08 eV per atom and volumes by 2% on average. Its competing phases and elements may have used any of our builds. Put on one zero, their energies agreed within 0.13 meV per atom in nine of ten, but about one magnetic run in fifty ended in another state."}, "notes": ["A learned potential took the relaxation's first steps, and DFT finished it. No distortion of lower symmetry was looked for, except any that an order of spins or orbitals brings, so the crystal may be unstable against one.", "The hull is built from a list of measured and predicted phases of these elements, in the same method. Most of those were relaxed by a learned potential and then loosely by DFT, which in a few left the potential's cell as it was.", "In our tests the cohesive energies of 22 transition metals missed by 0.4 eV per atom on average, and a compound carries its elements' errors in proportion.", "The states at the Fermi level are averaged over about 0.1 eV.", "Our list of phases has no other structure of this formula, so none was compared.", "r²SCAN can give a metal moments that are too large, or that the real one lacks, and can choose the wrong order."], "caution": "Some of these results are doubtful; see the notes after them.", "structure": {"cell": {"a": 4.798, "b": 6.734, "c": 5.126}, "sites": [["Zr", "4k", 0.25, 0.2267, 0.2134], ["Mn", "2e", 0.25, 0, 0.6645], ["In", "2f", 0.25, 0.5, 0.7162]], "relaxed_in": "r²SCAN", "before_relaxation": {"source": "a calculated one from the Alexandria database", "space_group": "P4/mmm", "cell": {"a": 3.236, "c": 7.401}, "sites": [["Zr", "2g", 0, 0, 0.2082], ["Mn", "1c", 0.5, 0.5, 0], ["In", "1d", 0.5, 0.5, 0.5]]}}, "values": {"formation_energy_eV_per_atom": -0.202, "energy_above_hull_meV_per_atom": 104, "cohesive_energy_eV_per_atom": 4.45, "band_gap_eV": 0.0, "states_at_fermi_level_per_eV_per_atom": 0.35, "unenhanced_sommerfeld_coefficient_mJ_per_K2_per_mol_of_atoms": 0.83, "density_g_per_cm3": 7.06, "volume_Å3_per_atom": 20.7, "magnetic_order": "antiferromagnetic", "kind_of_order_is_decided_in_this_method": false, "net_moment_μB_per_formula_unit": 0.0, "dimensions_of_bonding": 3, "is_polar": false, "nearest_neighbours_Å": {"Zr–Mn": 2.77, "Zr–In": 3.05}, "neighbours": {"Zr": "4 Mn (1 at 2.77, 2 at 2.91 and 1 at 3.20 Å), 4 In (2 at 3.05, 1 at 3.14 and 1 at 3.17 Å) and 6 Zr (3 at 3.05 to 3.25 and 3 at 3.68 to 3.79 Å)", "Mn": "8 Zr (2 at 2.77, 4 at 2.91 and 2 at 3.20 Å), 2 Mn at 2.93 Å and 2 In at 3.38 Å [anticuboctahedron]", "In": "8 Zr (4 at 3.05, 2 at 3.14 and 2 at 3.17 Å), 2 In at 3.27 Å and 2 Mn at 3.38 Å"}, "lowest_mixture_of_other_formulas": [{"formula": "Zr5In3", "space_group": "I4/mcm", "share_of_atoms": 0.5, "formation_energy_eV_per_atom": -0.375, "structure_is_by_analogy": true}, {"formula": "ZrMn2", "space_group": "P6_3/mmc", "share_of_atoms": 0.375, "formation_energy_eV_per_atom": -0.171, "structure_is_from": "the Materials Project"}, {"formula": "ZrIn", "space_group": "P4/mmm", "share_of_atoms": 0.125, "formation_energy_eV_per_atom": -0.434, "structure_is_from": "the Materials Project"}], "energy_above_that_mixture_meV_per_atom": 104}, "notes_on_the_results": {"notes": ["The crystal's relaxation began in space group P4/mmm with 4 atoms in the primitive cell, and didn't keep that symmetry.", "The formation energy is relative to ω-Zr (lower in r²SCAN than its usual form), antiferromagnetic δ-Mn (lower in r²SCAN than its usual form) and tetragonal In.", "The magnetic order is undecided, since the orders that were compared may have ended in different structures or states.", "Against the structure on which the magnetic orders were first compared, the lowest one's relaxation strains the crystal by up to 6.8% and shifts atoms by up to 0.41 Å."]}, "run_times": {"relaxation_and_ground_state": ["The learned potential PET-OMat, first guess at the structure, which DFT may not use (4 atoms): 7 s on 4 vCPUs (AMD EPYC).", "r²SCAN single point, 10 runs (spin-polarised): from 9 s (4 atoms, 147 k-points) to 7.1 min (8 atoms, 256 k-points, light settings) on 4 vCPUs (AMD EPYC), summing to 9.2 min.", "r²SCAN relaxation, 2 runs (4 atoms, 486 k-points, spin-polarised, 7 steps): 21 to 28 s each on 4 vCPUs (AMD EPYC).", "r²SCAN relaxation, 7 runs (spin-polarised): from 12 s (16 atoms, 120 k-points, 2 steps) to 44 s (8 atoms, 1,350 k-points, 8 steps) on 16 vCPUs (AMD EPYC), summing to 3.2 min.", "r²SCAN single point, 14 runs (spin-polarised, light settings): from 8 s (4 atoms, 384 k-points) to 21 s (8 atoms, 256 k-points) on 4 vCPUs (AMD EPYC), summing to 2.9 min.", "r²SCAN single point, 8 runs (spin-polarised): from 10 s (16 atoms, 128 k-points, light settings) to 29 s (16 atoms, 288 k-points) on 16 vCPUs (AMD EPYC), summing to 2.2 min.", "r²SCAN single point, 20 runs (spin-polarised): from 49 s (16 atoms, 128 k-points, light settings) to 6.6 min (32 atoms, 60 k-points, light settings) on 4 vCPUs (Intel Xeon), summing to 43 min.", "r²SCAN single point (32 atoms, 330 k-points, spin-polarised): 2.4 min on 16 vCPUs (Intel Xeon).", "r²SCAN relaxation, 2 runs (32 atoms, 60 k-points, spin-polarised): 53 s (2 steps) and 2.5 min (6 steps) on 16 vCPUs (Intel Xeon).", "r²SCAN single point with band energies (16 atoms, 288 k-points, bands at 143 k-points, spin-polarised): 8.4 min on 4 vCPUs (Intel Xeon).", "Together these used 7.3 vCPU-hours."]}}